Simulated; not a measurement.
{"formula": "Ca2TaIr4Ge3", "space_group": "P-4m2", "property": "electric field gradients and quadrupole couplings", "method": {"name": "r²SCAN", "program": "dft", "known_error": "These runs use's own PAW data, which differ from the ground state's."}, "notes": ["The gradients are for atoms at rest. Vzz is the tensor's principal value of largest size. A coupling is the size of eQVzz/h, for the isotope's tabulated quadrupole moment Q (Stone, IAEA, INDC(NDS)-0833, 2021). A site's number counts its element's sites in the structure's order.", "Spin–orbit coupling is left out, which can move the gradients at and beside Ta and Ir. In our tests it moved some heavy elements' by next to nothing, and Bi's in Bi₂Se₃ by over half."], "caution": "Some of these results are doubtful; see the notes after them.", "structure": {"cell": {"a": 4.143, "c": 10.705}, "sites": [["Ca", "2g", 0, 0.5, 0.2645], ["Ta", "1a", 0, 0, 0], ["Ir", "1c", 0.5, 0.5, 0.5], ["Ir", "1d", 0, 0, 0.5], ["Ir", "2g", 0, 0.5, 0.8614], ["Ge", "1b", 0.5, 0.5, 0], ["Ge", "2g", 0, 0.5, 0.6265]], "relaxed_in": "r²SCAN", "starting_structure": "a calculated one from the Alexandria database"}, "values": {"sites": {"Ca": {"Vzz_1e21_V_per_m2": -0.31, "asymmetry": 0.7, "isotope": "43Ca", "quadrupole_coupling_size_MHz": 0.307, "highest_NQR_line_MHz": 0.062}, "Ta": {"Vzz_1e21_V_per_m2": -1.25, "asymmetry": 0.0, "isotope": "181Ta", "quadrupole_coupling_size_MHz": 95.5, "highest_NQR_line_MHz": 20.5}, "Ir1": {"Vzz_1e21_V_per_m2": 18.6, "asymmetry": 0.0, "Vzz_axis": "along c", "isotope": "191Ir", "quadrupole_coupling_size_MHz": 368, "highest_NQR_line_MHz": 184}, "Ir2": {"Vzz_1e21_V_per_m2": 15.6, "asymmetry": 0.0, "Vzz_axis": "along c", "isotope": "191Ir", "quadrupole_coupling_size_MHz": 307, "highest_NQR_line_MHz": 153}, "Ir3": {"Vzz_1e21_V_per_m2": 27.2, "asymmetry": 0.51, "Vzz_axis": "at right angles to c", "isotope": "191Ir", "quadrupole_coupling_size_MHz": 536, "highest_NQR_line_MHz": 279}, "Ge1": {"Vzz_1e21_V_per_m2": -1.21, "asymmetry": 0.0, "isotope": "73Ge", "quadrupole_coupling_size_MHz": 5.76, "highest_NQR_line_MHz": 0.959}, "Ge2": {"Vzz_1e21_V_per_m2": -5.08, "asymmetry": 0.04, "isotope": "73Ge", "quadrupole_coupling_size_MHz": 24.1, "highest_NQR_line_MHz": 4.01}}}, "ground_state": {"method": "r²SCAN", "program": "dft", "energy_above_hull_meV_per_atom": 41, "magnetic_order": "none"}, "notes_on_the_results": {"notes": ["By Löwdin's projections in the DFT code, Ir1's d orbitals hold 8.12 electrons, and dxy + dx²−y² − (dxz + dyz)/2 − dz² is −0.21, with z along the axis of Vzz; Ir2's d orbitals hold 8.12 electrons, and dxy + dx²−y² − (dxz + dyz)/2 − dz² is −0.20, with z along the axis of Vzz; Ir3's d orbitals hold 8.07 electrons, and dxy + dx²−y² − (dxz + dyz)/2 − dz² is +0.04, with z along the axis of Vzz. These counts move charge from anions to cations, so they compare only between sites with like neighbours, and to about 0.03 electron. A positive imbalance makes Vzz more positive, but uneven p orbitals, which aren't counted, often outweigh it.", "The gradient at Ir1, Ir2 and Ir3 is less sure than the known error says.", "At Ca, Ta, Ge1 and Ge2, a coarser mesh of k-points may change the gradient by up to a quarter, or by 0.04 × 10²¹ V/m² where it is small."]}, "run_times": {"this_property": ["r²SCAN single point with electric field gradients (10 atoms, 2,250 k-points): 3.9 min on 4 vCPUs (Intel Xeon).", "r²SCAN single point with electric field gradients on a coarser k-mesh as a check (10 atoms, 968 k-points): 1.9 min on 4 vCPUs (Intel Xeon).", "r²SCAN single point (10 atoms, 486 k-points): 51 s on 4 vCPUs (AMD EPYC).", "Together these used 27 vCPU-minutes."]}}